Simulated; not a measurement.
{"step": "H2O* + O* → 2 OH*", "face": "TiN(100)", "about": "Part of a network of reactions for the thermal atomic layer deposition of TiN on itself. The slab was cut from the crystal at rev-vdW-DF2's lattice (a = 4.230 Å), and is 6.4 Å thick, with its lowest 50% of atoms held and N and Ti outermost. In rev-vdW-DF2 it had the lowest surface energy of 6 endings with the film's own formula, of 6 low-index faces that aren't polar, each in its smallest cell. In rev-vdW-DF2's tests of this slab with Cl, CO and an adatom, a finer k-mesh than the energies' moved an energy of adsorption by up to 0.03 eV (1.4%), a wider cell (where the site was the same) by 0.010 eV (0.5%), and more held layers by 0.12 eV (6.2%), where the percentages are of those energies' mean size. Its low work function can bring the program's warning of density in the vacuum, but 7.5 Å more vacuum moved the energies of NH₃, NH₂ and Br by under 0.001 eV (0.1% of their binding). Vibrations are taken on a rigid slab, so by the reduced mass the stretch of a bond to one of its N, other than H's, can be a quarter or more too low.", "method": "Plane-wave PAW DFT in our DFT code. rev-vdW-DF2 made the structures and vibrations, from starts that learned potentials proposed, and r²SCAN+rVV10, optB88-vdW and RPBE are single points on those structures. optB88-vdW is close kin to rev-vdW-DF2, so their agreement shows little, and RPBE has no dispersion, so it binds large fragments too weakly. A star marks what is adsorbed. Each fragment is alone in its cell on a clean face, where a film that grows is crowded and rough. Energies are electronic, with no zero-point energy unless they say so. The slab is Ti48N48, with its lowest 48 atoms held, in a cell of 1.07 nm² by 22.5 Å, with a dipole correction. Its k-mesh is 2×2 shifted for structures and 3×3 for energies, which are extrapolated from a Gaussian smearing of 0.2 eV. Each energy had a search for lower electronic states. rev-vdW-DF2's also tested for a magnet, and the other methods have spin only where it found one. Wavenumbers are with the slab held still, so by the reduced mass the stretch of a bond to one of its atoms is too low, by up to about half where that atom is much the lighter. Reactants and products are each at their lowest found, and apart, from runs that aren't among those timed here. Atoms count as bonded within 1.22 times the sum of their covalent radii plus 0.1 Å, and hollows of different stacking aren't told apart.", "search": "The learned potential PET-MAD began 18 scans and 40 guesses with the bonds half made, and refined the lowest, which it also tried at 24 other places. Another learned potential climbed from 32 copies of the lowest tops. DFT tried 1 of the lowest paths, and a lower one may exist. Moves between sites and conformers are taken to be faster than the step. One calculator jumped between all these structures, which is the likely cause of any warning on its trajectory's energy.", "known_errors": ["Against 15 barriers of small molecules on Ru, Rh, Ir and NiAl, derived from measurements (three are those of functionals that match molecular beams, one of them RPBE), the mean absolute error was 0.41 eV (46% of the mean size) in rev-vdW-DF2, 0.50 (55%) in r²SCAN+rVV10, 0.35 (39%) in optB88-vdW and 0.16 (18%) in RPBE. On average rev-vdW-DF2 put the 7 from the gas 0.56 eV (77%) too low, the 5 splittings on the surface 0.29 eV (31%) too low and the 3 recombinations 0.28 eV (22%) too high. In rev-vdW-DF2, 29 differences between them of over 0.2 eV (0.87 on average) were 58% off, and 86% had the right sign. So rev-vdW-DF2 missed our pass mark (0.2 eV and 25%, with differences under 50% off and 85% right in sign). RPBE met it. Trends between faces are barely tested. No measured case had a halogen, a precursor or a large ligand, or was on Mo or a silicide.", "A random 162 steps were searched again on PET-MAD alone, about three times as hard and from another seed. In rev-vdW-DF2 its top was over 0.1 eV lower (about 14% of a typical barrier) in 24, and that much higher in 11. Only 10 of the lower ones were converged saddles that lead to the products, and those were at most 0.5 eV lower.", "As a test of the program alone, VASP made r²SCAN+rVV10 single points on the same structures for 1099 steps of smaller fragments without spin. Its barriers differed from our DFT code's by a mean 0.004 eV (0.6% of their mean size), and by at most 0.03."], "outcome": "The top is a saddle that was converged on DFT's forces, with a negative curvature along its mode. DFT relaxations from its two sides gave the structures before and after it. Those could stop at 0.05 eV/Å, so either may be a shelf and no true minimum.", "top_above_the_reactants_eV": {"rev-vdW-DF2": -0.6, "r²SCAN+rVV10": -0.65, "optB88-vdW": -0.58, "RPBE": -0.43, "range": "0.22 eV, 39% of their mean size (0.07 eV without RPBE)"}, "reaction_energy_eV": {"rev-vdW-DF2": -0.63, "r²SCAN+rVV10": -0.73, "optB88-vdW": -0.65, "RPBE": -0.58, "range": "0.15 eV, 23% of their mean size (0.10 eV without RPBE)", "signs": "agree"}, "rates": {"about": "By transition-state theory, at kT/h over the highest in free energy of the top and the two sides, with no tunnelling, diffusion or count of equivalent paths. Where two fragments meet, a constant is per site, and is to be multiplied by both coverages. The adsorbate's atoms vibrate harmonically on a rigid slab, with imaginary modes and those under 50 cm⁻¹ raised to that, which understates the entropy of what is loosely bound.", "°C": [200, 300, 400], "forward": "In every method its free energy only falls, so it's at the theory's ceiling of kT/h, about 1e13 per s.", "backward": {"rev-vdW-DF2_zero_point_change_to_the_top_eV": -0.03, "rev-vdW-DF2_prefactor_over_the_top_at_300_°C_per_s": "3.7e+11", "log10_rate_constant_per_s": {"rev-vdW-DF2": [5.4, 6.7, 7.7], "r²SCAN+rVV10": [4.4, 5.9, 7.0], "optB88-vdW": [5.2, 6.6, 7.5], "RPBE": [5.9, 7.2, 8.1], "range": [1.5, 1.3, 1.1], "range_without_RPBE": [1.0, 0.8, 0.7]}}}, "in_rev-vdW-DF2": {"apart": {"H2O*": "O to 1 Ti", "O*": "O to 1 Ti", "OH*": "O to 1 Ti"}, "along_the_path": {"before": {"eV_against_the_top_on_the_structures_mesh": -0.03, "parting_O1–H2_Å": 1.05, "forming_H2–O4_Å": 1.52, "bonded": "O to 1 Ti (×2)"}, "top": {"eV_against_the_top_on_the_structures_mesh": 0.0, "parting_O1–H2_Å": 1.2, "forming_H2–O4_Å": 1.26, "bonded": "O to 1 Ti (×2)"}, "after": {"eV_against_the_top_on_the_structures_mesh": -0.2, "parting_O1–H2_Å": 1.83, "forming_H2–O4_Å": 0.99, "bonded": "O to 1 Ti (×2)"}}, "at_the_top": {"bonds_to_the_slab_Å": {"O1–Ti(s)": [2.09], "O4–Ti(s)": [1.73]}, "own_bonds_Å": {"O1–H2": 1.2, "O1–H3": 0.97, "H2–O4": 1.26}, "bader_charge_e": -1.07, "bader_charges_e": {"O1": -1.18, "H2": 0.61, "H3": 0.54, "O4": -1.04}, "work_function_eV": {"clean": 3.17, "with_it": 3.75}, "d_band_centre_of_the_bonded_atoms_when_clean_eV": 0.79, "largest_move_of_a_slab_atom_Å": 0.48, "wavenumbers_cm-1": "641i 140 194 198 402 413 567 685 810 1192 1501 3714", "structure_Å": "O1 0.00 0.00 2.07; H2 -1.02 0.61 2.20; H3 -0.02 -0.79 2.63; O4 -2.07 1.28 2.04; Ti(s) 0.18 -0.22 0.00; Ti(s) -2.32 1.44 0.33"}}, "notes": ["In rev-vdW-DF2, r²SCAN+rVV10, optB88-vdW, RPBE the top lies below the reactants or the products, so the barrier is only the rise to the higher of those."], "notes_on_the_results": {"doubts": ["The minimum just before the top, with the reactants side by side, lies 0.65 eV below them apart, so the barrier from there is that much higher."]}, "run_times": ["a search for a fragment's poses with the learned potential PET-MAD (99 atoms): 146 s on 16 vCPUs (Intel Xeon).", "a search for a step's saddles with the learned potential PET-MAD (100 atoms): 1,255 s on 16 vCPUs (Intel Xeon).", "rev-vdW-DF2 search for a saddle and its ends in our DFT code, with the learned potential PET-MAD choosing the steps (100 atoms): 321 s on 16 vCPUs (AMD EPYC).", "rev-vdW-DF2 relaxation of a slab in our DFT code (96 atoms): 72 s on 16 vCPUs (Intel Xeon).", "rev-vdW-DF2 single point on a slab in our DFT code, with a search for lower electronic states, 3 runs (96 to 100 atoms): 50 to 625 s each on 16 vCPUs (AMD EPYC, Intel Xeon).", "r²SCAN+rVV10 single point on a slab in our DFT code, with a search for lower electronic states, 2 runs (96 to 100 atoms): 131 to 388 s each on 16 vCPUs (AMD EPYC, Intel Xeon).", "optB88-vdW single point on a slab in our DFT code, with a search for lower electronic states, 2 runs (96 to 100 atoms): 105 to 113 s each on 16 vCPUs (Intel Xeon).", "RPBE single point on a slab in our DFT code, with a search for lower electronic states, 2 runs (96 to 100 atoms): 47 s each on 16 vCPUs (AMD EPYC, Intel Xeon).", "searches for saddles and their ends with a learned potential, and not DFT (100 atoms): 28 s on one shared H100.", "rev-vdW-DF2 force constants of an adsorbate by finite differences in our DFT code (100 atoms): 1,062 s on 16 vCPUs (Intel Xeon)."]}